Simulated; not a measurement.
{"material": "A free film of monoclinic (P2₁/c) Hf0.5Zr0.5O2 with (100) faces, 6 layers of cations thick, with its lattice free, bare", "series": ["A free film of monoclinic (P2₁/c) Hf0.5Zr0.5O2 with (100) faces, 6 layers of cations thick, bare. What changes is the strain.", "A free film of Hf0.5Zr0.5O2 with faces that come from the fluorite cube's {100}, 6 layers of cations thick, with its lattice free, bare. What changes is the phase and its face.", "A free film of a compound in the phase monoclinic (P2₁/c) with (100) faces, 6 layers of cations thick, with its lattice free, bare. What changes is the compound."], "method": "Plane-wave PAW DFT in VASP 6.6.1, with static nuclei and a 600 eV cutoff, on a neutral periodic film of Hf6Zr6O24 with 14 Å of vacuum and a dipole correction. It was cut from the crystal's r²SCAN+rVV10 structure (indexed on a cell of 5.107, 5.209 and 5.268 Å at 90.0°, 99.2° and 90.0°), with a face of 5.209 × 5.268 Å at 90.0°. Hf and Zr fill alternate planes, which cross the film. Energies are on a 2×2 k-mesh that is shifted off Γ. Levels are on a 2×2 one with Γ, which can miss a band's edge, and so are HSE06's energies, as differences from r²SCAN+rVV10's. One-shot HSE06 is HSE06's energy and levels on r²SCAN+rVV10's orbitals, without self-consistency. There is no vibrational energy, substrate or electrode. It began as the film that was found at that lattice with the help of the learned potential PET-MAD, whose search is in its own record, and r²SCAN+rVV10 then relaxed its atoms and its face's cell, with steps from PET-MAD. Areas are those before that, and its bonds are compared with the crystal's with that strain undone. Every atom was free, with no symmetry. The other functionals' values are single points on that structure and on its crystal's. By our own marks, a film keeps its phase if at most a twentieth of its middle layers' bonds break, as few are new, and as vectors they lie within 0.42 Å of the crystal's on average. A bond that moves by over 1.2 Å counts as broken.", "known_errors": ["r²SCAN+rVV10's bare surface energies, as means over Wulff shapes, against 17 measured on oxides, nearly all by calorimetry on powders: 28% off on average (our mark is 25%), and 7 are too large in size; the changes between them are 79% off (mark 50%), and 37 of 49 go the right way. This missed our marks. The measurements disagree too: monoclinic ZrO2 has 3.45 J/m² by its heat of solution (Radha et al., 2009), and 1.93 by that of adsorbing water (Drazin and Castro, 2015).", "r²SCAN+rVV10's shifts of the outer atoms, against 18 from diffraction on TiO2, Al2O3, MgO and ZnO: 64% off on average (our mark is 40%), and 12 are too large in size; 16 of 18 have the right sign. This missed our marks.", "The crystals' ionisation energies in HSE06, one-shot or self-consistent, against 9 from photoemission on oxides and GaN: 7% off on average (our mark is 10%), and 3 are too large in size; the changes between them are 71% off (mark 50%), and 24 of 27 go the right way. This missed our marks.", "A search with twice the effort, from another seed, found a lower form, by over 0.02 J/m², in 0 of 40 bare films that keep their phase. The largest gain was 0.00 J/m², or 0% of their mean surface energy.", "The records give the forms so found, but a film with no such start may have missed as much.", "In PBEsol, Quantum ESPRESSO's energies for each area differ from VASP's by 1.1% on average, in 82 of our bare films.", "On average over the 306 of our bare Hf0.5Zr0.5O2 films that had both, one-shot HSE06 differs from self-consistent HSE06 by 0.2% in the energy for each area, +0.05 eV (+0.6%) in the ionisation energy and +0.13 eV (+2.4%) in the gap."], "thickness_at_the_crystal's_density_nm": 1.51, "r²SCAN+rVV10_phase": "Of the 40 bonds that its middle has as cut, it has broken 0, and it has made 0 new. As vectors they lie 0.04 Å from the crystal's. The coordination there is 6.7. So it keeps its phase.", "energies": {"about": "The film's energy over that of its crystal, for the area of its two faces, so it's their mean.", "surface_energy_J_per_m2": {"r²SCAN+rVV10": 2.061, "r²SCAN": 1.83, "PBEsol": 1.693, "LDA": 1.915, "one-shot HSE06": 1.71, "HSE06": 1.707, "spread_as_percent_of_the_main_value": 18}, "the_compound's_usual_phase": "monoclinic (P2₁/c)", "the_film's_energy_over_that_phase's_crystal_meV_per_cation": {"r²SCAN+rVV10": 588.2, "r²SCAN": 522.5, "PBEsol": 483.4, "LDA": 546.6, "one-shot HSE06": 488.2, "HSE06": 487.2}}, "r²SCAN+rVV10_stress": {"principal_strains_percent": [0.48, -0.5], "energy_gained_by_freeing_the_lattice_meV_per_cation": 1.0}, "levels_eV": {"the_top's_vacuum_over_the_bottom's": {"r²SCAN+rVV10": 0.0, "r²SCAN": 0.0, "PBEsol": 0.0, "LDA": 0.0, "HSE06": 0.0}, "about_the_edges": "Against the vacuum beside each face. The film's own edges are its last filled and first empty levels, wherever in the film they lie. The crystal's edges are those of the bulk, placed by the mean potential at the middle layers' cations, so they leave out surface states and confinement.", "the_film's_own_edges": {"r²SCAN+rVV10": {"top": {"ionisation_energy": 7.55, "electron_affinity": 3.56}, "bottom": {"ionisation_energy": 7.55, "electron_affinity": 3.56}, "gap": 3.99}, "one-shot HSE06": {"top": {"ionisation_energy": 8.29, "electron_affinity": 3.12}, "bottom": {"ionisation_energy": 8.29, "electron_affinity": 3.11}, "gap": 5.17}, "HSE06": {"top": {"ionisation_energy": 8.27, "electron_affinity": 3.22}, "bottom": {"ionisation_energy": 8.27, "electron_affinity": 3.22}, "gap": 5.05}}, "the_crystal's_edges": {"r²SCAN+rVV10": {"top": {"ionisation_energy": 7.84, "electron_affinity": 3.58}, "bottom": {"ionisation_energy": 7.84, "electron_affinity": 3.57}, "gap": 4.27}, "one-shot HSE06": {"top": {"ionisation_energy": 8.58, "electron_affinity": 3.13}, "bottom": {"ionisation_energy": 8.57, "electron_affinity": 3.12}, "gap": 5.45}, "HSE06": {"top": {"ionisation_energy": 8.58, "electron_affinity": 3.23}, "bottom": {"ionisation_energy": 8.58, "electron_affinity": 3.23}, "gap": 5.35}}}, "r²SCAN+rVV10_structure": {"about": "Coordinations are Hoppe's effective ones, with their weighted bond lengths. An anion's charge is Bader's, with its hydrogens'. A face's anions are those down to 1.2 Å under its outer layer of cations.", "space_group_within_0.05_A": "P2_1", "its_cut_leaves_two_like_faces": true, "the_crystal": {"coordination": 6.7, "bond_A": 2.134, "bader_charge_e": 2.66, "anions": ["4 O on 3 cations at 2.09 Å, -1.31 e", "4 O on 4 cations at 2.20 Å, -1.36 e"]}, "layers_of_cations_from_the_top": {"coordination": [5.2, 6.7, 6.7, 6.7, 6.7, 5.2], "bond_A": [2.078, 2.129, 2.134, 2.134, 2.129, 2.078], "bader_charge_e": [2.57, 2.65, 2.66, 2.66, 2.65, 2.57]}, "spacings_between_them_A": [2.207, 2.801, 2.249, 2.801, 2.207], "their_changes_from_the_crystal's_percent": [-1.9, 0.4, -0.1, 0.4, -1.9], "each_face's_anions_and_any_foreign_ones_inside": {"top": ["2 O on 2 cations at 1.97 Å, -1.21 e", "2 O on 4 cations at 2.24 Å, -1.38 e"], "bottom": ["2 O on 2 cations at 1.97 Å, -1.21 e", "2 O on 4 cations at 2.24 Å, -1.38 e"]}, "cell_A": [[5.183, 0.0, 0.0], [0.0, 5.294, 0.0], [0.0, 0.0, 28.3]], "fractional_positions": {"O": "0.8102 0.0515 0.7533; 0.6744 0.5501 0.7529; 0.2620 0.0061 0.6898; 0.2388 0.5005 0.6897; 0.7445 0.9767 0.6659; 0.7570 0.4731 0.6657; 0.1593 0.9004 0.6025; 0.3351 0.3986 0.6018; 0.8374 0.2418 0.5765; 0.6564 0.7404 0.5758; 0.2587 0.1626 0.5096; 0.2420 0.6583 0.5095; 0.7419 0.1386 0.4905; 0.7587 0.6343 0.4904; 0.1562 0.0564 0.4242; 0.3372 0.5551 0.4234; 0.8352 0.3983 0.3982; 0.6594 0.8963 0.3975; 0.2569 0.3238 0.3343; 0.2445 0.8203 0.3341; 0.7387 0.2963 0.3103; 0.7620 0.7908 0.3101; 0.1742 0.2467 0.2471; 0.3103 0.7452 0.2467", "Zr": "0.9267 0.7498 0.7184; 0.4494 0.7339 0.6387; 0.9547 0.9049 0.5398; 0.4547 0.8920 0.4602; 0.9493 0.0630 0.3613; 0.4266 0.0471 0.2816", "Hf": "0.5663 0.2497 0.7150; 0.0486 0.2334 0.6387; 0.5439 0.4052 0.5397; 0.0439 0.3917 0.4603; 0.5485 0.5635 0.3613; 0.0662 0.5472 0.2850"}}, "run_times": ["a crystal's r²SCAN+rVV10 relaxation in VASP, with steps from PET-MAD (12 atoms): 255 s on 16 vCPUs (AMD EPYC).", "a search of the faces with the learned potential PET-MAD, 2 runs (36 atoms): 131 to 163 s each on 16 vCPUs (AMD EPYC, Intel Xeon).", "a film's r²SCAN+rVV10 relaxation in VASP, with steps from PET-MAD, 4 runs (36 atoms): 414 to 761 s each on 16 vCPUs (AMD EPYC, Intel Xeon).", "relaxations with the learned potential PET-MAD (36 atoms): 20 s on 8 vCPUs (AMD EPYC).", "a film's single points in VASP, in r²SCAN+rVV10, r²SCAN, PBEsol and the LDA, with Bader's charges by critic2 (36 atoms): 597 s on 16 vCPUs (Intel Xeon).", "a film's one-shot HSE06 single point in VASP, after one in r²SCAN+rVV10 (36 atoms): 307 s on 16 vCPUs (AMD EPYC).", "a film's HSE06 single point in VASP, after one in r²SCAN+rVV10 (36 atoms): 2,252 s on 32 vCPUs (AMD EPYC).", "a crystal's single points in VASP, in r²SCAN+rVV10, r²SCAN, PBEsol and the LDA, with Bader's charges by critic2 (12 atoms): 189 s on 8 vCPUs (AMD EPYC).", "a crystal's one-shot HSE06 single point in VASP, after one in r²SCAN+rVV10, 2 runs (12 atoms): 116 to 210 s each on 8 vCPUs (AMD EPYC).", "a crystal's HSE06 single point in VASP, after one in r²SCAN+rVV10 (12 atoms): 523 s on 16 vCPUs (Intel Xeon).", "a crystal's single points in VASP, in r²SCAN+rVV10, r²SCAN, PBEsol and the LDA, with Bader's charges by critic2 (12 atoms): 322 s on 16 vCPUs (AMD EPYC).", "a crystal's HSE06 single point in VASP, after one in r²SCAN+rVV10 (12 atoms): 929 s on 32 vCPUs (AMD EPYC)."]}